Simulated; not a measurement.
{"formula": "Sr2YSnO6", "space_group": "P2_1/c", "property": "orbital make-up of the electronic states", "method": {"name": "r²SCAN, with Löwdin's projections of the states", "program": "our DFT code", "known_error": "In our tests on 61 crystals, our DFT code and VASP agreed within 0.05 eV on a centre and 1 point on a share nine times in ten, but another choice of orbitals often changes a share by 10 to 60% of itself, and typically moves a centre by 0.1 eV, or by 0.3 for an early metal's d and 0.7 for a metal's p."}, "notes": ["Our DFT code projects the states on free atoms' orbitals, made orthogonal by Löwdin's method, and our own script averages over energy, so counts and shares are approximate.", "A shell's centre is the mean energy of the middle 80% of its filled states, over all its element's atoms, and its marks are the means around their 10% and 90% points. Its count includes its share of the bonds, so a formally empty shell has one too.", "What a shell has below the lowest energy that is counted, as in the 2s bands of N, O and F, is left out, so its count can be short.", "Energies are from the Fermi level, and states are counted down to −12 eV, or −17 for Sn 5s. A shell may have gaps between its marks, so its centre is a mean and needn't be a level. Weight in a distant band can pull a mark far out, and the centre too.", "Densities of states are of both spins, and are converged to about 5%, except beside narrow peaks and in dips. Those at the Fermi level are averaged over about 0.1 eV, so beside a steep edge they take in its tail.", "The rest of the states lies in shells that aren't named, such as most elements' outer s, or in no orbital, as between the atoms. Most metals' empty p shells aren't projected on, so their neighbours' counts and shares take in part of that weight.", "The empty d shell of Sr is projected on for the shares, and not for the counts.", "The d shells of Sr and Y are wide enough to take in part of the neighbours' states, so their weight in the filled states and at the Fermi level can be too high.", "These states are calculated without spin–orbit coupling, which would split Sn 5p.", "The remaining notes are on the crystal's structure and ground state.", "r²SCAN can give a metal moments that are too large, or that the real one lacks, and can choose the wrong order."], "caution": "The crystal's structure or ground state is in some doubt; see the notes after the results.", "values": {"filled_shells": {"Y 4d": {"electrons_per_atom": 1.3, "centre_eV": -1.96, "lower_mark_eV": -3.5, "upper_mark_eV": -0.8}, "Sn 5s": {"electrons_per_atom": 0.6, "centre_eV": -5.51, "lower_mark_eV": -7.4, "upper_mark_eV": -5.3}, "Sn 5p": {"electrons_per_atom": 0.9, "centre_eV": -3.09, "lower_mark_eV": -3.4, "upper_mark_eV": -2.4}, "O 2p": {"electrons_per_atom": 5.1, "centre_eV": -1.37, "lower_mark_eV": -3.4, "upper_mark_eV": -0.3}}, "states_at_the_fermi_level_per_eV_per_atom": 0.54, "mean_states_per_eV_per_atom_in_ranges_from_the_fermi_level": {"−1.5 to 0 eV": 1.32, "−0.3 to 0 eV": 0.84, "0 to 0.3 eV": 0.33, "0 to 1.5 eV": 0.067}, "shares_at_the_fermi_level_percent": {"O 2p": 95, "Sr 4d": 2, "Y 4d": 1, "the rest": 2}, "states_at_the_fermi_level_per_eV_per_atom_of_its_element": {"Sr 4d": 0.056, "Y 4d": 0.029, "Sn 5s": 0.001, "Sn 5p": 0.006, "O 2p": 0.85}}, "structure": {"cell": {"a": 5.854, "b": 5.96, "c": 10.167, "beta": 125.06}, "sites": [["Sr", "4e", 0.2614, 0.0416, 0.7491], ["Y", "2a", 0, 0, 0], ["Sn", "2d", 0.5, 0, 0.5], ["O", "4e", 0.1735, 0.0295, 0.261], ["O", "4e", 0.2647, 0.7025, 0.044], ["O", "4e", 0.3493, 0.2231, 0.0486]], "relaxed_in": "r²SCAN", "starting_structure": "a calculated one from the Alexandria database"}, "ground_state": {"method": "r²SCAN", "program": "our DFT code", "energy_above_hull_meV_per_atom": 89, "magnetic_order": "ferromagnetic"}, "notes_on_the_results": {"notes": ["Within 1.5 eV of the Fermi level the density of states, per eV and atom and averaged over about 0.1 eV, is highest (1.76) at −0.55 eV. It stays above half of that from −1.68 to −0.18 eV, which reaches beyond those 1.5 eV. Within 1.5 eV of the Fermi level it is lowest (0.000) at the upper end of that range.", "The remaining notes are on the crystal's structure and ground state.", "The crystal's carriers and moments are those of holes in its anions' p bands. A functional without exact exchange spreads such holes too far, and so can a hybrid on the same symmetric structure. A real crystal would probably trap them, on single anions or in bonds between two, and not be a magnetic metal."]}, "run_times": {"this_property": ["Our DFT code, r²SCAN single point with density of states, 2 runs (20 atoms, 180 k-points, 968-point k-mesh for the density of states, spin-polarised): 3.1 to 4.7 min each on 16 vCPUs (Intel Xeon).", "Of these, the runs added for the analysis of the shells (methods run: r²SCAN) used 50 vCPU-minutes.", "Of these, the runs added for the analysis of the Fermi level (methods run: r²SCAN) used 75 vCPU-minutes.", "A calculation may also rest on runs that weren't added for it."]}}